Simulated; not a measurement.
{"formula": "Ti5O", "space_group": "C2/c", "property": "optical response and colour of a metal", "method": {"name": "r²SCAN", "program": "dft", "known_error": "In our tests on 21 metals, its reflectance near 633 nm missed the measured one by 4 percentage points in the median, but by 19 to 28 in copper, TiN and AuAl₂, and in an earlier test by 38 in VN."}, "notes": ["The spectrum is that of independent particles, without local fields or spin–orbit coupling. The free electrons' damping isn't calculated, but taken as 0.1 eV. The transitions between bands are smeared by 0.1 eV, and their lifetimes, which would smooth peaks and dips, are left out.", "A reflectance is a flat surface's at normal incidence, and the colour is that of its mirror reflection in daylight. They and ε are means over polarisations. The film is free-standing and has that mean ε, and the sunlight is AM1.5G. The sphere is far smaller than the wavelength, and a value for a range is a mean over photon energy.", "The lowest plasmon is taken as the first energy at which ε₁ rises through zero with an ε₂ under 2, or under 5 if that zero is sharp. The strongest peak of energy loss can lie far higher. Over 8 eV ε₁ often grazes zero, so the plasmon can be many eV wide, and another zero could have counted. Its energy hasn't been tested against measurement."], "structure": {"cell": {"a": 9.902, "b": 5.101, "c": 7.578, "beta": 111.22}, "sites": [["Ti", "4e", 0, 0.1592, 0.25], ["Ti", "8f", 0.1042, 0.3304, 0.9489], ["Ti", "8f", 0.2006, 0.1658, 0.6468], ["O", "4a", 0, 0, 0]], "relaxed_in": "r²SCAN", "starting_structure": "a calculated one from the Alexandria database"}, "values": {"unscreened_plasma_energy_of_free_electrons_eV": 2.03, "least_unscreened_plasma_energy_over_polarisations_eV": 1.58, "polarisation_of_plasmon_and_onset": "in the direction in which the crystal conducts best", "lowest_plasmon_eV": 9.14, "interband_onset_eV": null, "reflectance_percent": {"450 nm": 53, "550 nm": 56, "633 nm": 57, "650 nm": 57}, "permittivity_at_633_nm": {"ε1": 2.5, "ε2": 26}, "interband_ε2": {"0.5 eV": 52, "0.75 eV": 41, "1 eV": 37, "1.25 eV": 29, "1.5 eV": 30, "2 eV": 26, "3 eV": 16, "5 eV": 6.2}, "colour_CIELAB": {"L*": 80, "a*": -1, "b*": 2, "C*": 2}, "sunlight_absorbed_by_an_opaque_piece_percent": 43, "daylight_through_a_10_nm_film_percent": 18, "width_of_hyperbolic_range_eV": 0.0, "absorption_of_a_small_sphere_in_water_um2_per_um3": {"400 to 700 nm": 13, "700 to 1350 nm": 4.1}, "mean_interband_ε2_from_800_to_2500_nm": 37}, "ground_state": {"method": "r²SCAN", "program": "dft", "energy_above_hull_meV_per_atom": 11, "magnetic_order": "none"}, "notes_on_the_results": {"notes": ["The free electrons' plasma energy is 2.03 eV (2.6 at 23° from c, 1.8 at 44° from a and 1.6 along b). The plasmon is given for light polarised in the direction in which the crystal conducts best. That polarisation's ε₁ first rises through zero at 0.92 eV, but with an ε₂ of 36 that is too damped to count as a plasmon. The lowest zero that is sharp, or has little loss, is the plasmon at 9.14 eV.", "For light polarised in the direction in which the crystal conducts best, the ε₂ of the transitions between bands is already over 1 at 0.3 eV, the lowest energy that is looked at, so no onset is given. A clear window, in which it stays under 1 just above the plasmon, is looked for only where the plasmon lies under 5 eV.", "At 633 nm, depending on the polarisation, the reflectance runs from 55 to 57%, a contrast of 2 points.", "The absorption of a small sphere of it in water has no strong, clear peak between 0.5 and 5 eV, but rises to 81 μm² per μm³ by 5 eV. The sphere's plasmon needs ε₁ near −3.5 and a small ε₂.", "From 0.3 eV, the lowest energy that is looked at, to 1.38 eV, ε₁ is negative for one polarisation and positive for another, and that is the widest of several such stretches. But to count as hyperbolic it has to be larger in size than ε₂ in both, and no such range is 0.05 eV wide. Within that stretch it comes nearest at 0.36 eV, where ε is −38 + 112i at 20° from c and 25 + 63i at 41° from a."]}, "run_times": {"this_property": ["r²SCAN single point with independent-particle optics (12 atoms, 405 k-points, 105 empty bands): 39 min on 16 vCPUs (AMD EPYC)."]}}